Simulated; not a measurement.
{"formula": "La4CoSn", "space_group": "C2/m", "property": "electric field gradients and quadrupole couplings", "method": {"name": "r²SCAN", "program": "dft", "known_error": "In our tests on 74 crystals, none a known magnet or with a U, 83 quadrupole couplings lay typically 10% from the measured ones, but small ones can be far off, and in four salts with nearly degenerate d orbitals Fe's Mössbauer splittings were mostly 1.6 to 3 times too large."}, "notes": ["The gradients are for atoms at rest. Vzz is the tensor's principal value of largest size. A coupling is the size of eQVzz/h, for the isotope's tabulated quadrupole moment Q (Stone, IAEA, INDC(NDS)-0833, 2021). A site's number counts its element's sites in the structure's order.", "Spin–orbit coupling is left out, which can move the gradients at and beside Sn. In our tests it moved some heavy elements' by next to nothing, and Bi's in Bi₂Se₃ by over half.", "At La1, La2, La3 and Sn, a coarser mesh of k-points may change the gradient by up to a quarter, or by 0.04 × 10²¹ V/m² where it is small.", "The gradients are those of the magnetic state, whose order, uneven filling of the orbitals or slight distortion can give a site a gradient or an asymmetry that the structure's symmetry forbids. Where it makes a site's atoms differ, the largest is given. An NQR line leaves out the hyperfine field of that order, which would split it.", "The remaining notes are on the crystal's structure and ground state.", "r²SCAN puts the magnetic metals Cr, Fe and Co too low in energy beside many of their compounds, so one that has been made can seem unstable, most of all where that element is among its competing phases."], "caution": "The crystal's structure or ground state is in some doubt; see the notes after the results.", "structure": {"cell": {"a": 17.314, "b": 7.108, "c": 6.18, "beta": 108.78}, "sites": [["La", "4g", 0, 0.2437, 0], ["La", "4i", 0.2993, 0, 0.7986], ["La", "8j", 0.1174, 0.2455, 0.6058], ["Co", "4i", 0.4654, 0, 0.6501], ["Sn", "4i", 0.1928, 0, 0.1987]], "relaxed_in": "r²SCAN", "starting_structure": "a calculated one from the Alexandria database"}, "values": {"sites": {"La1": {"Vzz_1e21_V_per_m2": -10.6, "asymmetry": 0.62, "isotope": "139La", "quadrupole_coupling_size_MHz": 52.7, "highest_NQR_line_MHz": 10.8}, "La2": {"Vzz_1e21_V_per_m2": 12.8, "asymmetry": 0.66, "isotope": "139La", "quadrupole_coupling_size_MHz": 63.8, "highest_NQR_line_MHz": 13.0}, "La3": {"Vzz_1e21_V_per_m2": 13.4, "asymmetry": 0.29, "isotope": "139La", "quadrupole_coupling_size_MHz": 66.8, "highest_NQR_line_MHz": 14.2}, "Co": {"Vzz_1e21_V_per_m2": -11.0, "asymmetry": 0.25, "Vzz_axis": "at 22° to its shortest bond (to Co)", "isotope": "59Co", "quadrupole_coupling_size_MHz": 112, "highest_NQR_line_MHz": 23.9}, "Sn": {"Vzz_1e21_V_per_m2": 3.94, "asymmetry": 0.26}}}, "ground_state": {"method": "r²SCAN", "program": "dft", "energy_above_hull_meV_per_atom": 41, "magnetic_order": "ferromagnetic", "kind_of_order_is_decided_in_this_method": false}, "notes_on_the_results": {"notes": ["By Löwdin's projections, Co's d orbitals hold 7.92 electrons, and dxy + dx²−y² − (dxz + dyz)/2 − dz² is 0.00, with z along the axis of Vzz. These counts move charge from anions to cations, so they compare only between sites with like neighbours, and to about 0.03 electron. A positive imbalance makes Vzz more positive, but uneven p orbitals, which aren't counted, often outweigh it.", "The remaining notes are on the crystal's structure and ground state.", "The magnetic order is undecided, since the lowest states are too close to rank with confidence. DFT often gives a metal weak moments that the real one lacks, so this one's may not be real."]}, "run_times": {"this_property": ["r²SCAN single point with electric field gradients, 2 runs (12 atoms, spin-polarised): 95 s (243 k-points) and 3.1 min (540 k-points) on 16 vCPUs (AMD EPYC).", "r²SCAN single point (12 atoms, 243 k-points, spin-polarised): 1.7 min on 16 vCPUs (AMD EPYC).", "Together these used 1.7 vCPU-hours."]}}